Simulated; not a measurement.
{"formula": "C20H28Cd3N2O20", "space_group": "P-1", "property": "Bader charges", "method": {"name": "r²SCAN+rVV10, with Bader's analysis of the density", "program": "our DFT code", "known_error": "In our tests on over 100 crystals, our DFT code's and VASP's mean charges of an element differed by 0.01 e in the median, and by about 0.3 e at most, in perchlorates, where our DFT code's match a calculation with all the electrons."}, "notes": ["Sites are numbered by element in the order of the structure's list, and are given only where an element's atoms differ by 0.05 e or more.", "A Bader charge is not an oxidation state: in a salt it's usually smaller, and in an alloy it also counts how the atoms share the space.", "Our own script averages the atoms' charges, and gives any maximum of the density on a bond between two like atoms of a non-metal or metalloid to those atoms.", "The remaining notes are on the crystal's structure and ground state.", "The gap in r²SCAN+rVV10 is typically 20 to 30% too narrow, by our tests."], "values": {"mean_charges_e": {"N": -1.19, "H": 0.43, "Cd": 1.4, "C": 0.57, "O": -1.26}, "charges_of_unlike_sites_e": {"H1": 0.66, "H2": 0.63, "H3": 0.63, "H4": 0.62, "H5": 0.62, "H6": 0.65, "H7": 0.1, "H8": 0.07, "H9": 0.65, "H10": 0.08, "H11": 0.63, "H12": 0.09, "H13": 0.44, "H14": 0.1, "Cd1": 1.47, "Cd2": 1.37, "C1": 1.72, "C2": -0.02, "C3": -0.01, "C4": 1.73, "C5": -0.02, "C6": 0.31, "C7": 0.36, "C8": 1.67, "C9": 0.0, "C10": -0.01}, "mean_basin_volumes_Å3": {"N": 11.2, "H": 3.2, "Cd": 14.5, "C": 8.3, "O": 16.5}}, "structure": {"cell": {"a": 7.594, "b": 8.838, "c": 11.295, "alpha": 67.97, "beta": 77.44, "gamma": 72.35}, "sites": [["N", "2i", 0.439, 0.4145, 0.7488], ["H", "2i", 0.0286, 0.7112, 0.4455], ["H", "2i", 0.0225, 0.6746, 0.7032], ["H", "2i", 0.0426, 0.9261, 0.2571], ["H", "2i", 0.0536, 0.1093, 0.1895], ["H", "2i", 0.0469, 0.134, 0.3698], ["H", "2i", 0.1406, 0.1245, 0.5542], ["H", "2i", 0.2065, 0.6055, 0.8771], ["H", "2i", 0.2687, 0.654, 0.2485], ["H", "2i", 0.3451, 0.9789, 0.4125], ["H", "2i", 0.3177, 0.2655, 0.2551], ["H", "2i", 0.2198, 0.8827, 0.532], ["H", "2i", 0.3477, 0.759, 0.3239], ["H", "2i", 0.392, 0.5408, 0.7033], ["H", "2i", 0.3855, 0.8652, 0.0761], ["Cd", "1a", 0, 0, 0], ["Cd", "2i", 0.2366, 0.3023, 0.683], ["C", "2i", 0.1031, 0.5755, 0.1206], ["C", "2i", 0.2442, 0.4462, 0.0711], ["C", "2i", 0.2809, 0.4857, 0.9381], ["C", "2i", 0.3314, 0.5082, 0.4381], ["C", "2i", 0.342, 0.2953, 0.1516], ["C", "2i", 0.3707, 0.6386, 0.3099], ["C", "2i", 0.4122, 0.3742, 0.8841], ["C", "2i", 0.4152, 0.9771, 0.8206], ["C", "2i", 0.4779, 0.1857, 0.0971], ["C", "2i", 0.4881, 0.776, 0.0361], ["O", "2i", 0.0214, 0.5292, 0.2344], ["O", "2i", 0.0508, 0.7838, 0.6817], ["O", "2i", 0.065, 0.1941, 0.6073], ["O", "2i", 0.0975, 0.9998, 0.177], ["O", "2i", 0.0762, 0.7236, 0.0445], ["O", "2i", 0.184, 0.5516, 0.5088], ["O", "2i", 0.2262, 0.9919, 0.4679], ["O", "2i", 0.2698, 0.0593, 0.8717], ["O", "2i", 0.4401, 0.3657, 0.4707], ["O", "2i", 0.4697, 0.0378, 0.7031]], "relaxed_in": "r²SCAN+rVV10", "starting_structure": "a measured one from the Crystallography Open Database"}, "ground_state": {"method": "r²SCAN+rVV10", "program": "our DFT code", "energy_above_hull_meV_per_atom": 108, "magnetic_order": "none"}, "run_times": {"this_property": ["Our DFT code, r²SCAN+rVV10 single point with Bader charges (73 atoms, 60 k-points): 48 s on 16 vCPUs (AMD EPYC)."]}}